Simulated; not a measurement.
{"property": "adsorption energy", "adsorbate": "Hhfac", "adsorbate_name": "hexafluoroacetylacetone (enol)", "adsorbate_formula": "C5H2F6O2", "surface": "a free monolayer of WS₂", "series": ["Adsorption of Hhfac on layered materials, changing the material"], "definition": "The energy of the slab with one adsorbate, less those of the relaxed clean slab and the free adsorbate, so that a negative one means binding. It has no zero-point, thermal or spin–orbit term.", "method": "Plane-wave PAW DFT, with a dipole correction and Gaussian smearing of 0.01 eV, extrapolated to none. r²SCAN+rVV10 relaxed the slabs at a cutoff of 570 eV with a shifted 2×2 mesh. rev-vdW-DF2, RPBE-D3, HSE06-D3 and ωB97M-V are self-consistent single points on those structures, at 510 eV (570 for ωB97M-V). D3 is the dftd3 library's, with zero damping for RPBE and Becke–Johnson damping for HSE06. The free adsorbate is in a box, at Γ, relaxed from a conformer that the learned potential OrbMol chose. The DFT code's cutoffs are the middle of a smooth edge, and its single points have its search for lower electronic states. The slab's runs have no spin, and that with the adsorbate was tested for a magnetic state.", "slab": "The sheet has the bulk crystal's lattice, and one atom is held so that it can't drift. Its cell has 32 S and 16 W, and one adsorbate on one side, which is 0.72 per nm².", "search": "The learned potential PET-MAD with D3 and another learned potential proposed poses from 240 starts and 48 further moves. DFT took a few steps in 10 trials, and went on to relax 4. The search was for the whole molecule, and didn't look for its reactions, whose products may lie much lower. Starts were put in contact, so a barrier may lie between the gas and a structure here.", "known_errors": "Against 9 measured energies of hydrocarbons, N₂ and CO on graphite or graphene, r²SCAN+rVV10 passed our check. It missed them by 0.01 eV on average (3% of their mean), and changes between like cases by 0.02 eV (7%). The other methods' errors in the energies were 6% in rev-vdW-DF2 and 6% in RPBE-D3. None of those adsorbates had F, so this case counts as unchecked. In 76 adsorptions of molecules on silicon and, less often, its oxide and nitride, mostly weak ones, the mean differences from our values corrected to CCSD(T) were 8% (0.05 eV) for r²SCAN+rVV10, 10% for rev-vdW-DF2, 12% for ωB97M-V, 15% for RPBE-D3 and 17% for HSE06-D3. In 70 random cases, two searches that were at least as thorough as this one differed by over 0.05 eV in five (by up to 1.2 eV, or about 50%), and in a sixth only one of them found a minimum with the molecule whole. So a lower structure is missed in a few per cent or more. In 25 cases, 1.3 to 2 times the area moved the energy by 0.02 eV on average (1%), and 0.19 at most. In 27 cases on nine crystalline faces, a slab half as thick again moved it by 0.01 eV on average (1%) and 0.08 at most, but on rutile TiO₂(110) the thickness moved it by up to 0.3 eV (12%).", "adsorption_energy_eV": {"r²SCAN+rVV10": -0.58, "rev-vdW-DF2": -0.5, "RPBE-D3": -0.47, "HSE06-D3": -0.67, "ωB97M-V": -0.66}, "agreement": "The 5 functionals agree on the sign. They span 0.20 eV, or 34% of r²SCAN+rVV10's value.", "log10_of_the_desorption_rate_per_s": {"about": "Only an estimate, which takes the binding energy for the barrier. Its prefactor of 1e16 per second is assumed, and could be off by two or three powers of ten. Each 0.1 eV of error in the energy is about another, and r²SCAN+rVV10 mostly binds too strongly, so the true rate is probably higher, and may lie outside the range. A reaction may come first.", "150 °C": {"r²SCAN+rVV10": 9, "range_over_the_functionals": [8, 10]}, "300 °C": {"r²SCAN+rVV10": 11, "range_over_the_functionals": [10, 12]}}, "in_r²SCAN+rVV10": {"geometry": {"about": "A bond here is a distance within 0.4 Å of the sum of two covalent radii, or 0.3 Å with H.", "binding": "No atom of it is within bonding distance of the surface, and it has no ordinary hydrogen bond.", "pair_that_comes_nearest_to_a_bond_ang": {"adsorbate C to surface S": 3.36}, "height_of_its_lowest_F_over_the_outermost_S_ang": 2.8, "its_most_changed_bonds_free_and_adsorbed_ang": {"C–F": [[1.324, 1.344], [1.345, 1.328], [1.338, 1.334], [1.338, 1.342]]}, "largest_move_in_the_slab_but_for_H_ang": {"S": 0.01}, "shortest_distance_to_its_periodic_images_ang": 6.06}, "parts_of_the_energy_eV": {"straining_the_slab": 0.0, "straining_the_adsorbate": 0.02, "between_its_periodic_images_without_the_slab": 0.0, "joining_the_two_in_those_shapes": -0.6}, "rVV10's_term_within_the_whole_eV": -0.46, "bader_charges_e": {"net_on_the_adsorbate's_atoms": -0.05}, "dipole_of_the_free_adsorbate_debye": 0.79, "shift_of_the_vacuum_level_on_adsorption_eV": 0.03, "structure": {"about": "In Å, from the slab's nearest atom, with z along the outward normal.", "cell_ang": [[12.682, 0.0, 0.0], [-6.341, 10.983, 0.0], [0.0, 0.0, 24.0]], "adsorbate": ["O 1.26 6.06 3.12", "C 2.42 5.65 3.27", "C 2.77 4.27 3.35", "C 1.76 3.36 3.33", "O 0.49 3.66 3.21", "C 2.00 1.87 3.54", "F 3.27 1.55 3.24", "F 1.19 1.13 2.80", "F 1.79 1.56 4.83", "C 3.54 6.69 3.45", "F 3.77 6.85 4.76", "F 4.69 6.28 2.88", "F 3.21 7.86 2.92", "H 3.80 3.95 3.45", "H 0.47 4.67 3.13"], "nearest_atoms_of_the_slab": ["S 0.00 0.00 0.00", "S 1.59 2.75 0.00", "S 0.00 5.49 0.00", "S 4.76 8.24 0.00", "S 3.17 5.50 0.00", "S 1.58 8.24 0.00", "S 6.34 5.50 0.00", "S 3.17 0.00 0.01", "S 4.76 2.75 0.01", "S -1.58 2.75 0.01"]}}, "orbital_levels_from_the_vacuum_eV": {"about": "A thin slab's edges differ from a thick crystal's, and may be those of either face. An empty level within 1.2 eV of the vacuum is left out.", "r²SCAN+rVV10": {"clean_slab_over_the_whole_zone": {"highest_filled": -5.95, "lowest_empty": -3.98}, "free_adsorbate": {"highest_filled": -7.6, "lowest_empty": -3.84}, "clean_slab_on_the_mesh": {"highest_filled": -6.01, "lowest_empty": -3.9}, "with_the_adsorbate_on_the_mesh": {"highest_filled": -6.03, "lowest_empty": -3.93, "shares_of_those_on_the_adsorbate": [0.01, 0.04]}}, "HSE06": {"clean_slab_over_the_whole_zone": {"highest_filled": -6.12, "lowest_empty": -3.79}, "free_adsorbate": {"highest_filled": -8.16, "lowest_empty": -3.49}, "clean_slab_on_the_mesh": {"highest_filled": -6.19, "lowest_empty": -3.69}, "with_the_adsorbate_on_the_mesh": {"highest_filled": -6.22, "lowest_empty": -3.73, "shares_of_those_on_the_adsorbate": [0.0, 0.0]}}}, "runs_below": "They are those on the slab with its adsorbate, and any that ran out of memory. The references' had like inputs, and are left out with their warnings. The first steps were stopped after six on purpose, which the DFT code can call a failure.", "run_times": ["relaxations with a learned potential, and not DFT (63 atoms): 32 s on one shared H100.", "search for poses with the learned potential PET-MAD-S 1.6.0 and D3 (63 atoms): 559 s on 16 vCPUs (Intel Xeon).", "r²SCAN+rVV10 first steps from several poses in the DFT code, 3 runs (63 atoms): 355 to 583 s each on 8 vCPUs (AMD EPYC, Intel Xeon).", "r²SCAN+rVV10 relaxation, 4 runs (63 atoms): 168 to 527 s each on 8 vCPUs (AMD EPYC, Intel Xeon).", "r²SCAN+rVV10 single point, 2 runs (63 atoms): 634 to 2,413 s each on 8 vCPUs (AMD EPYC, Intel Xeon).", "rev-vdW-DF2 and RPBE single points (63 atoms): 189 s on 8 vCPUs (Intel Xeon).", "HSE06 single point (63 atoms): 1,767 s on 8 vCPUs (Intel Xeon).", "run in the DFT code that needed more memory: 1,747 s on 8 vCPUs (Intel Xeon).", "ωB97M-V single point (63 atoms): 1,535 s on 16 vCPUs (AMD EPYC)."]}